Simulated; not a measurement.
{"formula": "Nb3Ru4Al", "space_group": "P4/mmm", "property": "magnetic ground state among collinear orders", "method": {"name": "r²SCAN", "program": "dft", "known_error": "On metals with no moment on V to Ni or in an f shell in our tests, it told rightly whether a magnet has a net moment or is an antiferromagnet in 4 of 7, gave moments to 7 of 18 that have no magnetic order, and made weak magnets' moments several times too large. Its competing phases and elements may have used any of our builds. Put on one zero, their energies agreed within 0.13 meV per atom in nine of ten, but about one magnetic run in fifty ended in another state."}, "notes": ["The moments are spins alone, and a site's is that within a sphere whose radius is about 0.4 of its atom's shortest bond.", "A label such as Nb1 counts that element's sites, in the structure's order."], "caution": "Some of these results are doubtful; see the notes after them.", "structure": {"cell": {"a": 3.086, "c": 12.798}, "sites": [["Nb", "1a", 0, 0, 0], ["Nb", "2g", 0, 0, 0.261], ["Ru", "2h", 0.5, 0.5, 0.1393], ["Ru", "2h", 0.5, 0.5, 0.3827], ["Al", "1b", 0, 0, 0.5]], "relaxed_in": "r²SCAN", "starting_structure": "a calculated one from the Alexandria database"}, "values": {"magnetic_order": "ferromagnetic", "kind_of_order_is_decided_in_this_method": false, "net_moment_μB_per_formula_unit": 0.67, "magnetisation_T": 0.064, "site_moments_μB": {"Nb1": 0.05, "Ru1": 0.27}, "spin_polarisation_at_fermi_level_percent": -5, "list_of_orders": [{"order": "parallel spins", "energy_meV_per_magnetic_atom": 0}, {"order": "spins opposed in none of the Ru1–Ru1 pairs at 3.09 Å and all at 9.22 Å", "energy_meV_per_magnetic_atom": 0.3}, {"order": "spins opposed in half of the Ru1–Ru1 pairs at 3.09 Å and none at 9.22 Å", "energy_meV_per_magnetic_atom": 6.5}, {"order": "spins opposed in half of the Ru1–Ru1 pairs at 3.09 Å and all at 9.22 Å", "energy_meV_per_magnetic_atom": 6.9}, {"order": "spins opposed in all of the Ru1–Ru1 pairs at 3.09 Å and none at 9.22 Å (0.2 μB on Ru)", "energy_meV_per_magnetic_atom": 10.1}]}, "ground_state": {"method": "r²SCAN", "program": "dft", "energy_above_hull_meV_per_atom": 87}, "notes_on_the_results": {"notes": ["By their coarse meshes of k-points, the list's energies can be several meV off.", "The polarisation is averaged over about 0.1 eV, and is negative since it favours the minority spin.", "The magnetic order is undecided, since the lowest states are too close to rank with confidence. One of them has opposed spins and no net moment, and the values are for another. DFT often gives a metal weak moments that the real one lacks, so this one's may not be real.", "This is the lowest state found from 13 collinear starts. The list's distances and energies, per magnetic atom, are from rougher runs with fewer k-points, on the structure relaxed from parallel spins. With the two compared states relaxed and with the full k-points, the best other state lies 0.6 meV per magnetic atom higher. The list leaves out further states, from +10.7 up. The atoms that count as magnetic here are half of the Ru."]}}